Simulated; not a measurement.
{"formula": "PtCu7", "space_group": "Fm-3m", "property": "orbital make-up of the electronic states", "method": {"name": "r²SCAN, with Löwdin's projections of the states", "program": "our DFT code", "known_error": "In our tests on 61 crystals, our DFT code and VASP agreed within 0.05 eV on a centre and 1 point on a share nine times in ten, but another choice of orbitals often changes a share by 10 to 60% of itself, and typically moves a centre by 0.1 eV, or by 0.3 for an early metal's d and 0.7 for a metal's p."}, "notes": ["Our DFT code projects the states on free atoms' orbitals, made orthogonal by Löwdin's method, and our own script averages over energy, so counts and shares are approximate.", "A shell's centre is the mean energy of the middle 80% of its filled states, over all its element's atoms, and its marks are the means around their 10% and 90% points. Its count includes its share of the bonds, so a formally empty shell has one too.", "Energies are from the Fermi level, and states are counted down to −12 eV. A shell may have gaps between its marks, so its centre is a mean and needn't be a level. Weight in a distant band can pull a mark far out, and the centre too.", "Densities of states are of both spins, and are converged to about 5%, except beside narrow peaks and in dips. Those at the Fermi level are averaged over about 0.1 eV, so beside a steep edge they take in its tail.", "These states are calculated without spin–orbit coupling, which would split Pt 5d."], "caution": "Some of these results are doubtful; see the notes after them.", "structure": {"cell": {"a": 7.275}, "sites": [["Pt", "4a", 0, 0, 0], ["Cu", "4b", 0.5, 0.5, 0.5], ["Cu", "24d", 0, 0.25, 0.25]], "relaxed_in": "r²SCAN", "starting_structure": "a calculated one from the Alexandria database"}, "values": {"filled_shells": {"Pt 5d": {"electrons_per_atom": 9.2, "centre_eV": -3.61, "lower_mark_eV": -5.7, "upper_mark_eV": -1.1}, "Cu 3d": {"electrons_per_atom": 9.8, "centre_eV": -2.78, "lower_mark_eV": -4.5, "upper_mark_eV": -1.5}}, "states_at_the_fermi_level_per_eV_per_atom": 0.24, "mean_states_per_eV_per_atom_in_ranges_from_the_fermi_level": {"−1.5 to 0 eV": 0.77, "−0.3 to 0 eV": 0.34, "0 to 0.3 eV": 0.21, "0 to 1.5 eV": 0.26}, "shares_at_the_fermi_level_percent": {"Cu 3d": 32, "Pt 5d": 11, "the rest": 57}, "states_at_the_fermi_level_per_eV_per_atom_of_its_element": {"Pt 5d": 0.21, "Cu 3d": 0.089}}, "ground_state": {"method": "r²SCAN", "program": "our DFT code", "energy_above_hull_meV_per_atom": 0, "magnetic_order": "none"}, "notes_on_the_results": {"notes": ["Within 1.5 eV of the Fermi level the density of states, per eV and atom and averaged over about 0.1 eV, is highest (2.82) at the lower end of that range. Within 1.5 eV of the Fermi level it is lowest (0.19) at +0.30 eV.", "The rest of the states lies in shells that aren't named, such as most elements' outer s, or in no orbital, as between the atoms. At the Fermi level it is so large that the named shells are a poor description. Most metals' empty p shells aren't projected on, so their neighbours' counts and shares take in part of that weight."]}, "run_times": {"this_property": ["Our DFT code, r²SCAN single point with density of states (8 atoms, 9×9×9 k-mesh, 16×16×16 k-mesh for the density of states): 24 s on 4 vCPUs (AMD EPYC)."]}}